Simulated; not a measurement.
{"formula": "ErAgS2", "space_group": "I4_1md", "property": "effective masses", "method": {"name": "r²SCAN without spin–orbit coupling or phonons, as the bare bands' conductivity masses, averaged over each edge's carriers at 300 K", "program": "Our DFT code and BoltzTraP2 26.3.1", "known_error": "We have no test with 4f electrons in the core, and in our tests against HSE06 with spin–orbit coupling, r²SCAN's mean masses were 8% off for the electrons of 12 semiconductors and 13% off for the holes of nine, which were mostly too light."}, "notes": ["A carrier's mass is the harmonic mean over directions.", "The distance to the next band is the least at one k-point, among the states within 0.1 eV of the edge.", "Real 4f levels, which are left out, can lie within the gap, and then take the place of a band edge.", "Spin–orbit coupling splits a degenerate valence top, and can make the holes' density-of-states mass lighter.", "Coordinates of k are in the reciprocal axes of the conventional cell.", "The remaining notes are on the crystal's structure and ground state.", "A real form can lie above another if it is made at high pressure or temperature. DFT can also misrank two forms, as r²SCAN puts rutile above anatase, and hcp Co above bcc.", "Er is calculated as trivalent, with its 4f electrons held in the core, so their moment and levels are left out. Its PAW file is pslibrary's, regenerated with an added f projector that was set by agreement with VASP.", "r²SCAN puts Cu's and Ag's filled d levels too high, so such a compound's gap is typically 0.6 to 1.1 eV too narrow, and can close."], "values": {"electron_mass_mₑ": 0.29, "electron_masses_by_direction_mₑ": {"in the ab plane": 0.34, "along c": 0.23}, "electron_density_of_states_mass_mₑ": 0.29, "effective_density_of_conduction_states_at_300_K_per_cm3": 3.9e+18, "conduction_bottom_at": "Γ", "distance_to_the_next_conduction_band_eV": 0.29, "hole_mass_mₑ": 0.6, "hole_masses_by_direction_mₑ": {"in the ab plane": 0.43, "along c": 3.7}, "hole_density_of_states_mass_mₑ": 2.0, "effective_density_of_valence_states_at_300_K_per_cm3": 6.9e+19, "valence_top_at": "zone-boundary point k = (0.5, 0.5, 0)", "distance_to_the_next_valence_band_eV": 0.0}, "structure": {"cell": {"a": 5.374, "c": 11.9}, "sites": [["Ag", "4a", 0, 0, 0], ["Er", "4a", 0, 0, 0.462], ["S", "4a", 0, 0, 0.2318], ["S", "4a", 0, 0, 0.6878]], "relaxed_in": "r²SCAN", "starting_structure": "a calculated one from the Materials Project"}, "ground_state": {"method": "r²SCAN", "program": "our DFT code", "energy_above_hull_meV_per_atom": 18, "magnetic_order_without_4f_moments": "none"}, "notes_on_the_results": {"notes": ["Two bands meet at the valence top.", "The remaining notes are on the crystal's structure and ground state.", "The crystal lies 18 meV per atom above another structure of this formula, one built by analogy in space group Pnma."]}, "run_times": {"this_property": ["Our DFT code, r²SCAN single point with band energies, 2 runs (8 atoms, 75 k-points): 12 s (bands at 38 k-points) and 22 s (bands at 132 k-points) on 4 vCPUs (AMD EPYC).", "Our DFT code, r²SCAN single point with band energies, 4 runs (8 atoms, 75 k-points): from 11 s (bands at 246 k-points) to 12 s (bands at 320 k-points) on 16 vCPUs (AMD EPYC), summing to 46 s.", "BoltzTraP2, band interpolation and Boltzmann transport (8 atoms, 4 bands, 572 irreducible k-points): 16 s on 4 vCPUs (AMD EPYC).", "Together these used 16 vCPU-minutes."]}}